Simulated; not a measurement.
{"formula": "Sc6PdZn5", "space_group": "Cmmm", "property": "Bader charges", "method": {"name": "r²SCAN, with Bader's analysis of the density", "program": "our DFT code", "known_error": "In our tests on over 100 crystals, our DFT code's and VASP's mean charges of an element differed by 0.01 e in the median, and by about 0.3 e at most, in perchlorates, where our DFT code's match a calculation with all the electrons."}, "notes": ["Sites are numbered by element in the order of the structure's list, and are given only where an element's atoms differ by 0.05 e or more.", "A Bader charge is not an oxidation state: in a salt it's usually smaller, and in an alloy it also counts how the atoms share the space.", "Our own script averages the atoms' charges, and gives any maximum of the density on a bond between two like atoms of a non-metal or metalloid to those atoms.", "Electrons between the atoms, as in an electride, count as an atom's unless the density has a maximum there."], "values": {"mean_charges_e": {"Sc": 1.48, "Pd": -1.99, "Zn": -1.38}, "charges_of_unlike_sites_e": {"Zn1": -1.35, "Zn2": -1.33, "Zn3": -1.43}, "mean_basin_volumes_Å3": {"Sc": 12.0, "Pd": 28.1, "Zn": 24.0}}, "structure": {"cell": {"a": 4.704, "b": 14.088, "c": 6.644}, "sites": [["Sc", "4k", 0, 0, 0.2479], ["Sc", "8n", 0, 0.3345, 0.2492], ["Pd", "2b", 0.5, 0, 0], ["Zn", "2c", 0.5, 0, 0.5], ["Zn", "4i", 0, 0.1697, 0], ["Zn", "4j", 0, 0.1676, 0.5]], "relaxed_in": "r²SCAN", "starting_structure": "a calculated one from the Alexandria database"}, "ground_state": {"method": "r²SCAN", "program": "our DFT code", "energy_above_hull_meV_per_atom": 0, "magnetic_order": "none"}, "run_times": {"this_property": ["Our DFT code, r²SCAN single point with Bader charges (12 atoms, 432 k-points): 13 s on 16 vCPUs (AMD EPYC)."]}}